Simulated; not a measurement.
{"formula": "Ba2Ag3Zn", "space_group": "Fmmm", "property": "optical response and colour of a metal", "method": {"name": "r²SCAN", "program": "dft", "known_error": "In our tests on 21 metals, its reflectance near 633 nm missed the measured one by 4 percentage points in the median, but by 19 to 28 in copper, TiN and AuAl₂, and in an earlier test by 38 in VN."}, "notes": ["The spectrum is that of independent particles, without local fields or spin–orbit coupling. The free electrons' damping isn't calculated, but taken as 0.1 eV. The transitions between bands are smeared by 0.1 eV, and their lifetimes, which would smooth peaks and dips, are left out.", "A reflectance is a flat surface's at normal incidence, and the colour is that of its mirror reflection in daylight. They and ε are means over polarisations. The film is free-standing and has that mean ε, and the sunlight is AM1.5G. The sphere is far smaller than the wavelength, and a value for a range is a mean over photon energy.", "r²SCAN puts the filled d bands of Ag too high, so any transitions from them begin too low, in a true metal by some tenths of an eV.", "The lowest plasmon is taken as the first energy at which ε₁ rises through zero with an ε₂ under 2, or under 5 if that zero is sharp. The strongest peak of energy loss can lie far higher."], "structure": {"cell": {"a": 8.98, "b": 9.52, "c": 16.514}, "sites": [["Ba", "8f", 0.25, 0.25, 0.25], ["Ba", "8g", 0.2474, 0, 0], ["Ag", "8i", 0, 0, 0.1712], ["Ag", "16m", 0, 0.2426, 0.4146], ["Zn", "8i", 0, 0, 0.3335]], "relaxed_in": "r²SCAN", "starting_structure": "a calculated one from the Alexandria database"}, "values": {"unscreened_plasma_energy_of_free_electrons_eV": 3.84, "least_unscreened_plasma_energy_over_polarisations_eV": 3.03, "polarisation_of_plasmon_and_onset": "along c", "lowest_plasmon_eV": 7.49, "interband_onset_eV": null, "reflectance_percent": {"450 nm": 61, "550 nm": 62, "633 nm": 64, "650 nm": 64}, "permittivity_at_633_nm": {"ε1": -10, "ε2": 12}, "interband_ε2": {"0.5 eV": 34, "0.75 eV": 27, "1 eV": 24, "1.25 eV": 20, "1.5 eV": 19, "2 eV": 11, "3 eV": 3.3, "5 eV": 3.2}, "plasmonic_quality_−ε1/ε2_at_633_nm": 0.82, "colour_CIELAB": {"L*": 83, "a*": 0, "b*": 2, "C*": 2}, "sunlight_absorbed_by_an_opaque_piece_percent": 37, "daylight_through_a_10_nm_film_percent": 40, "width_of_hyperbolic_range_eV": 0.0, "absorption_of_a_small_sphere_in_water_um2_per_um3": {"400 to 700 nm": 36, "700 to 1350 nm": 7.2}, "mean_interband_ε2_from_800_to_2500_nm": 24}, "ground_state": {"method": "r²SCAN", "program": "dft", "energy_above_hull_meV_per_atom": 12, "magnetic_order": "none"}, "notes_on_the_results": {"notes": ["The free electrons' plasma energy is 3.84 eV (3.0 along a, 4.0 along b and 4.4 along c). The plasmon is given for light polarised along c, where the crystal conducts best. That polarisation's ε₁ first rises through zero at 4.08 eV, but with an ε₂ of 2.2 that is too damped to count as a plasmon. With such a loss a zero counts only if its width is under a fifth of its energy, and this one's width is 1.19 eV. The lowest zero that is sharp, or has little loss, is the plasmon at 7.49 eV. By axis, the lowest plasmons are: 7.77 eV (a zero at 2.97 eV is too damped) along a, 7.46 eV (a zero at 4.11 eV is too damped) along b and 7.49 eV (a zero at 4.08 eV is too damped) along c.", "Up to 8 eV, the mean ε₂ of the transitions between bands has a local peak of 3.7 at 4.2 eV. For light polarised along c, the ε₂ of the transitions between bands is already over 1 at 0.3 eV, the lowest energy that is looked at, so no onset is given. A clear window, in which it stays under 1 just above the plasmon, is looked for only where the plasmon lies under 5 eV.", "At 633 nm, by axis, ε is −3.2 + 9.3i along a, −13 + 14i along b and −13 + 14i along c. Depending on the polarisation, it reflects 50% along a, 71% along b and 71% along c, a contrast of 22 points by the unrounded values.", "Between 0.5 and 5 eV, a small sphere of it in water absorbs with its most prominent peak at 3.28 eV, where its cross-section for each volume is 113 μm² per μm³ and ε is −3.0 + 2.2i for the polarisation that absorbs most. The sphere's plasmon needs ε₁ near −3.5 and a small ε₂.", "From 4.80 eV to 6.32 eV, ε₁ is negative for one polarisation and positive for another, and that is the widest of several such stretches. But to count as hyperbolic it has to be larger in size than ε₂ in both, and no such range is 0.05 eV wide. Within that stretch it comes nearest at 5.76 eV, where ε is 0.67 + 3.9i along a, −0.36 + 3.1i along b and −0.49 + 3.0i along c."]}, "run_times": {"this_property": ["r²SCAN single point with independent-particle optics (12 atoms, 192 k-points, 48-point k-mesh for the optics, 207 bands, k·p interpolation between the k-points): 3.3 min on 4 vCPUs (AMD EPYC)."]}}